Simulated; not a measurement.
{"formula": "Ca6Au5In", "space_group": "Cmmm", "property": "Bader charges", "method": {"name": "r²SCAN, with Bader's analysis of the density", "program": "our DFT code", "known_error": "In our tests on over 100 crystals, our DFT code's and VASP's mean charges of an element differed by 0.01 e in the median, and by about 0.3 e at most, in perchlorates, where our DFT code's match a calculation with all the electrons."}, "notes": ["Sites are numbered by element in the order of the structure's list, and are given only where an element's atoms differ by 0.05 e or more.", "A Bader charge is not an oxidation state: in a salt it's usually smaller, and in an alloy it also counts how the atoms share the space.", "Our own script averages the atoms' charges, and gives any maximum of the density on a bond between two like atoms of a non-metal or metalloid to those atoms.", "Electrons between the atoms, as in an electride, count as an atom's unless the density has a maximum there.", "The values leave out spin–orbit coupling."], "structure": {"cell": {"a": 5.154, "b": 15.528, "c": 7.268}, "sites": [["Ca", "4k", 0, 0, 0.2382], ["Ca", "8n", 0, 0.3286, 0.2506], ["Au", "2b", 0.5, 0, 0], ["Au", "4i", 0, 0.1681, 0], ["Au", "4j", 0, 0.1546, 0.5], ["In", "2c", 0.5, 0, 0.5]], "relaxed_in": "r²SCAN", "starting_structure": "a calculated one from the Alexandria database"}, "values": {"mean_charges_e": {"Ca": 1.38, "Au": -1.45, "In": -1.0}, "charges_of_unlike_sites_e": {"Au1": -1.48, "Au2": -1.4, "Au3": -1.49}, "mean_basin_volumes_Å3": {"Ca": 14.0, "Au": 34.6, "In": 33.7}}, "ground_state": {"method": "r²SCAN", "program": "our DFT code", "energy_above_hull_meV_per_atom": 52, "magnetic_order": "none"}, "notes_on_the_results": {"notes": ["The remaining notes are on the crystal's structure and ground state.", "Spin–orbit coupling takes the ground state's density of states at the Fermi level from 0.64 to 0.50 per eV per atom."]}, "run_times": {"this_property": ["Our DFT code, r²SCAN single point with Bader charges (12 atoms, 320 k-points): 18 s on 16 vCPUs (AMD EPYC)."]}}